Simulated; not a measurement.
{"formula": "Tl3CdFe2F9", "space_group": "C2", "property": "relaxed structure and formation energy", "method": {"name": "r²SCAN+U (U = 2.5 eV on Fe)", "program": "our DFT code", "known_error": "On oxides and halides with a U in our tests, it missed measured formation enthalpies by 0.03 eV per atom and volumes by 1% on average. Its competing phases and elements may have used any of our builds. Put on one zero, their energies agreed within 0.13 meV per atom in nine of ten, but about one magnetic run in fifty ended in another state."}, "notes": ["A learned potential took the relaxation's first steps, and DFT finished it. No distortion of lower symmetry was looked for, except any that an order of spins or orbitals brings, so the crystal may be unstable against one.", "The values with spin–orbit coupling rest on a further run, with no atom moved and the spins started along c. All the others leave it out. In our tests on six compounds, our DFT code and VASP differed by 0.01 eV per atom on average in the coupling's effect on the formation energy.", "The hull is built from a list of measured and predicted phases of these elements, in the same method. Most of those were relaxed by a learned potential and then loosely by DFT, which in a few left the potential's cell as it was.", "The energies of the metals with a U, and of O₂, F₂ and Cl₂, each have a shift that is fitted to measured formation enthalpies.", "In our tests on fluorides of Cr and Co, the method favoured the metal's higher valence by about 0.2 eV per metal atom, which bears on the energy above the hull.", "A label such as Tl1 counts that element's sites, in the structure's order.", "The formation energy is relative to hcp Tl, hcp Cd, Fe's fitted energy and F₂'s fitted energy.", "Our list of phases has no other structure of this formula, so none was compared.", "In our tests on five chlorides and bromides, the gap in r²SCAN with a U was up to 1.5 eV too narrow. We have tested no fluoride, whose gap may be several eV too narrow.", "With spin–orbit coupling a gap in r²SCAN+U is usually too narrow, so it needn't be nearer the real one than the gap without.", "r²SCAN+U can choose the wrong magnetic order, or give one to a crystal that really has none.", "With a U, an order of the d orbitals can distort a crystal far more than it really does."], "caution": "Some of these results are doubtful; see the notes after them.", "structure": {"cell": {"a": 10.475, "b": 5.989, "c": 7.371, "beta": 90.74}, "sites": [["Tl", "2a", 0, 0, 0], ["Tl", "4c", 0.1656, 0.49, 0.3312], ["Cd", "2b", 0, 0.989, 0.5], ["Fe", "4c", 0.1674, 0.4948, 0.8418], ["F", "2a", 0, 0.5013, 0], ["F", "4c", 0.087, 0.2453, 0.6775], ["F", "4c", 0.0893, 0.7273, 0.6773], ["F", "4c", 0.1697, 0.9896, 0.3235], ["F", "4c", 0.2482, 0.2603, 0.0016]], "relaxed_in": "r²SCAN+U (U = 2.5 eV on Fe)", "before_relaxation": {"source": "a calculated one from the Alexandria database", "space_group": "P-3m1", "cell": {"a": 6.161, "c": 7.382}, "sites": [["Tl", "1a", 0, 0, 0], ["Tl", "2d", "1/3", "2/3", 0.3294], ["Cd", "1b", 0, 0, 0.5], ["Fe", "2d", "1/3", "2/3", 0.8422], ["F", "3e", 0.5, 0, 0], ["F", "6i", 0.1715, 0.8285, 0.6801]]}}, "values": {"formation_energy_eV_per_atom": -2.304, "energy_above_hull_meV_per_atom": 0, "band_gap_eV": 2.03, "gap_is_direct": false, "least_direct_gap_eV": 2.05, "density_g_per_cm3": 7.24, "volume_Å3_per_atom": 15.41, "magnetic_order": "antiferromagnetic", "kind_of_order_is_decided_in_this_method": true, "net_moment_μB_per_formula_unit": 0.0, "formation_energy_with_spin_orbit_eV_per_atom": -2.263, "band_gap_with_spin_orbit_eV": 1.88, "dimensions_of_bonding": 3, "is_polar": true, "nearest_neighbours_Å": {"Fe–F": 2.01, "Cd–F": 2.21, "Tl–F": 2.93}, "neighbours": {"Tl1 and Tl2": "12 F at 2.93 to 3.08 Å [TlF₁₂ cuboctahedron]", "Cd": "6 F (2 at 2.21, 2 at 2.22 and 2 at 2.24 Å) [CdF₆ octahedron]", "Fe": "6 F at 2.01 to 2.15 Å [FeF₆ octahedron]", "F1 and F5": "2 Fe at 2.01 to 2.15 Å (176 to 178° apart) and 4 Tl at 2.93 to 3.08 Å", "F2, F3 and F4": "1 Fe at 2.01 to 2.11 Å, 1 Cd at 2.21 to 2.24 Å (Fe–F–Cd 179°) and 4 Tl at 2.95 to 3.06 Å"}, "shortest_distances_of_other_pairs_Å": {"Tl–Fe": 3.61, "Tl–Cd": 3.68}, "lowest_mixture_of_other_formulas": [{"formula": "TlFeF3", "space_group": "Cmmm", "share_of_atoms": 0.667, "formation_energy_eV_per_atom": -2.315, "structure_is_from": "the Materials Project"}, {"formula": "TlCdF3", "space_group": "Pbam", "share_of_atoms": 0.333, "formation_energy_eV_per_atom": -2.272, "structure_is_from": "the Materials Project"}], "energy_above_that_mixture_meV_per_atom": -3}, "notes_on_the_results": {"notes": ["The crystal's relaxation began in space group P-3m1 with 15 atoms in the primitive cell, and didn't keep that symmetry.", "Through its 12 F, Tl1 shares faces with 6 Tl, 2 Cd and 6 Fe, and corners with 12 Tl. Through its 12 F, Tl2 shares faces with 6 Tl, 3 Cd and 5 Fe, and corners with 12 Tl. Through its 6 F, Cd shares faces with 8 Tl, and corners with 6 Fe. Through its 6 F, Fe shares faces with 8 Tl, and corners with 3 Cd and 3 Fe (Fe–F–Fe 176 to 178°).", "Occupations of the d shells' natural orbitals, out of 1 for each spin, with U = 2.5 eV on Fe: Fe, majority 1.00 × 3, 0.99 × 2 and minority 0.99, 0.09, 0.06, 0.03 × 2.", "The electrons with a U may settle in several states, and this is the lowest that a search found in this cell. The orbitals with a U have less symmetry than the starting structure, and the atoms were free to follow.", "The band gap is indirect, from the zone-boundary point k = (1, 0, 0) to the zone-boundary point k = (0.5, 0.5, −0.5). The least direct gap lies at the zone-boundary point k = (0.5, 0.5, −0.5). Here k is in the reciprocal axes of the conventional cell."]}, "run_times": {"relaxation_and_ground_state": ["The learned potential PET-OMat, first guess at the structure, which DFT may not use (15 atoms): 8 s on 4 vCPUs (Intel Xeon).", "Our DFT code, r²SCAN+U single point (15 atoms, 36 k-points, spin-polarised): 35 s on 4 vCPUs (Intel Xeon).", "Our DFT code, r²SCAN+U search for the lowest filling of the orbitals, 3 runs (15 atoms, spin-polarised, light settings): from 4.5 min (16 k-points) to 7.4 min (18 k-points) on 4 vCPUs (Intel Xeon), summing to 18 min.", "Our DFT code, r²SCAN+U single point, 11 runs (15 atoms): from 22 s (36 k-points, light settings) to 84 s (30 k-points, spin-polarised, light settings) on 4 vCPUs (Intel Xeon), summing to 11 min.", "Our DFT code, r²SCAN+U single point, 7 runs (30 atoms, spin-polarised, light settings): from 17 s (18 k-points) to 43 s (24 k-points) on 16 vCPUs (Intel Xeon), summing to 3.5 min.", "Our DFT code, r²SCAN+U relaxation, 5 runs (15 atoms, spin-polarised): from 56 s (180 k-points, 2 steps) to 2.2 min (180 k-points, 5 steps) on 16 vCPUs (Intel Xeon), summing to 6.9 min.", "Our DFT code, r²SCAN+U single point with band energies, 4 runs (15 atoms, spin-polarised): from 17 s (36 k-points, bands at 15 k-points) to 86 s (180 k-points, bands at 68 k-points) on 16 vCPUs (Intel Xeon), summing to 4.2 min.", "Our DFT code, r²SCAN+U+SOC single point with band energies, 2 runs (15 atoms, 36 k-points): 65 s (bands at 15 k-points) and 76 s (with a search for the band edges over many further k-points) on 16 vCPUs (Intel Xeon).", "Together these used 6.5 vCPU-hours."]}}